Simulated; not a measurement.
{"formula": "Ni2NbGa", "space_group": "Fm-3m", "property": "formation and cohesive energy", "units": {"formation energy": "eV per atom", "cohesive energy": "eV per atom"}, "notes": ["These energies are for 0 K, without zero-point motion, and without spin–orbit coupling unless their method names it.", "The starting structure is a calculated one from the Materials Project, with 4 atoms in the primitive cell.", "A method without structure_from relaxed the crystal itself. Its time sums all of its runs on this crystal, with any search of magnetic orders. A method with structure_from starts from that ground state, whose runs its time leaves out, and so does one with relaxed_again_from, which then relaxes the crystal by its own method. Runs on elements and free atoms, which many crystals share, are mostly left out too. Machines differ, so like runs' times can differ severalfold. K-points are counted before symmetry."], "notes_on_several_methods": [{"methods": ["B3LYP", "HSE06", "HSE06+D3", "HSEsol", "PBE0", "r²SCAN0", "r²SCANh"], "note": "Elemental Ni's magnetic order and energy are in doubt, since its d orbitals have several states. In our tests in HSE06, a ferromagnet of lower symmetry lay 0.05 eV per atom below the cubic one that was compared."}], "calculated": {"learned potentials": [{"method": "MACE-MPA-0 (a learned potential that was trained on PBE), at its own relaxed structure and not DFT's", "program": "UPET 0.3.1; MACE 0.3.16; ASE 3.30", "values": {"formation energy": -0.328}, "vCPU_hours": 0.84, "longest_run": "The learned potentials MACE-MPA-0, PET-MAD, PET-OMat and PET-OMATPES, relaxation in each (24 atoms): 57 s on 4 vCPUs (AMD EPYC)", "time_is_shared_with": ["PET-OMATPES", "PET-OMat"]}, {"method": "PET-OMat (a learned potential that was trained on PBE), at its own relaxed structure and not DFT's", "program": "UPET 0.3.1; MACE 0.3.16; ASE 3.30", "values": {"formation energy": -0.335}, "vCPU_hours": 0.84, "longest_run": "The learned potentials MACE-MPA-0, PET-MAD, PET-OMat and PET-OMATPES, relaxation in each (24 atoms): 57 s on 4 vCPUs (AMD EPYC)", "time_is_shared_with": ["PET-OMATPES", "MACE-MPA-0"]}, {"method": "PET-OMATPES (a learned potential that was trained on r²SCAN), at its own relaxed structure and not DFT's", "program": "UPET 0.3.1; MACE 0.3.16; ASE 3.30", "values": {"formation energy": -0.333}, "vCPU_hours": 0.84, "longest_run": "The learned potentials MACE-MPA-0, PET-MAD, PET-OMat and PET-OMATPES, relaxation in each (24 atoms): 57 s on 4 vCPUs (AMD EPYC)", "time_is_shared_with": ["PET-OMat", "MACE-MPA-0"]}], "the local density approximation": [{"method": "LDA", "program": "our DFT code", "notes": ["Its PAW files were made for PBE, and in tests two programs' LDA formation energies typically differed by 0.01 eV per atom, and by 0.02 in oxides."], "values": {"formation energy": -0.389}, "vCPU_hours": 0.074, "longest_run": "Our DFT code, LDA single point with band energies (4 atoms, 1,024 k-points, bands at 145 k-points): 14 s on 4 vCPUs (Intel Xeon)"}], "GGAs": [{"method": "BLYP", "program": "our DFT code", "values": {"formation energy": -0.273}, "vCPU_hours": 0.13, "longest_run": "Our DFT code, BLYP single point (8 atoms, 256 k-points, spin-polarised, light settings): 23 s on 4 vCPUs (Intel Xeon)"}, {"method": "PBE", "program": "VASP 6.6.1", "values": {"formation energy": -0.345}}, {"method": "PBE", "program": "our DFT code", "values": {"formation energy": -0.346}, "vCPU_hours": 0.13, "longest_run": "Our DFT code, PBE single point (8 atoms, 432 k-points, spin-polarised, light settings): 18 s on 4 vCPUs (Intel Xeon)"}, {"method": "PBEsol", "program": "our DFT code", "values": {"formation energy": -0.376}, "vCPU_hours": 0.077, "longest_run": "Our DFT code, PBEsol single point with band energies (4 atoms, 1,024 k-points, bands at 145 k-points): 14 s on 4 vCPUs (Intel Xeon)"}, {"method": "PBEsol", "program": "VASP 6.6.1", "values": {"formation energy": -0.375}}, {"method": "revPBE", "program": "our DFT code", "values": {"formation energy": -0.335}, "vCPU_hours": 0.13, "longest_run": "Our DFT code, revPBE single point (8 atoms, 256 k-points, spin-polarised, light settings): 22 s on 4 vCPUs (Intel Xeon)"}, {"method": "RPBE", "program": "our DFT code", "values": {"formation energy": -0.331}, "vCPU_hours": 0.13, "longest_run": "Our DFT code, RPBE relaxation (4 atoms, 16×16×16 k-mesh, 4 steps): 26 s on 4 vCPUs (Intel Xeon)"}], "GGAs with dispersion forces": [{"method": "BEEF-vdW", "program": "VASP 6.6.1", "values": {"formation energy": -0.329}}, {"method": "optB86b-vdW", "program": "VASP 6.6.1", "values": {"formation energy": -0.355}}, {"method": "optB88-vdW", "program": "VASP 6.6.1", "values": {"formation energy": -0.331}}, {"method": "PBE+D3", "program": "our DFT code", "values": {"formation energy": -0.378}, "vCPU_hours": 0.074, "longest_run": "Our DFT code, PBE+D3 relaxation (4 atoms, 9×9×9 k-mesh, 5 steps): 14 s on 4 vCPUs (Intel Xeon)"}, {"method": "rev-vdW-DF2", "program": "VASP 6.6.1", "values": {"formation energy": -0.35}}, {"method": "revPBE+D3", "program": "our DFT code", "values": {"formation energy": -0.394}, "vCPU_hours": 0.083, "longest_run": "Our DFT code, revPBE+D3 relaxation (4 atoms, 16×16×16 k-mesh, 4 steps): 28 s on 4 vCPUs (Intel Xeon)"}, {"method": "rVV10", "program": "VASP 6.6.1", "values": {"formation energy": -0.313}}, {"method": "vdW-DF-cx", "program": "VASP 6.6.1", "values": {"formation energy": -0.368}}, {"method": "vdW-DF2", "program": "VASP 6.6.1", "values": {"formation energy": -0.233}}, {"method": "vdW-DF3-opt2", "program": "VASP 6.6.1", "values": {"formation energy": -0.352}}, {"method": "BEEF-vdW, with its ensemble's spread", "program": "VASP 6.6.1", "relaxed_again_from": "r²SCAN", "uncertainty_of_the_calculation": {"formation energy": 0.06}, "values": {"formation energy": -0.329}}], "meta-GGAs": [{"method": "LAK", "program": "VASP 6.6.1", "values": {"formation energy": -0.295}}, {"method": "MS2", "program": "VASP 6.6.1", "values": {"formation energy": -0.351}}, {"method": "OFR2", "program": "VASP 6.6.1", "notes": ["In our tests this functional took one or more elements, which it isn't run on, to energies that seem too low by over 0.1 eV per atom. A compound could do the same."], "values": {"formation energy": -0.356}}, {"method": "revTPSS", "program": "VASP 6.6.1", "notes": ["In our tests this functional took one or more elements, which it isn't run on, to energies that seem too low by over 0.1 eV per atom. A compound could do the same."], "values": {"formation energy": -0.387}}, {"method": "r²SCAN", "program": "our DFT code", "values": {"formation energy": -0.36, "cohesive energy": 5.0}, "vCPU_hours": 0.14, "longest_run": "Our DFT code, r²SCAN relaxation (4 atoms, 16×16×16 k-mesh, 4 steps): 27 s on 4 vCPUs (Intel Xeon Platinum 8259CL)"}, {"method": "r²SCAN", "program": "VASP 6.6.1", "values": {"formation energy": -0.357, "cohesive energy": 4.98}}, {"method": "r²SCAN", "program": "ABINIT 10.8.3", "values": {"formation energy": -0.361}}, {"method": "r²SCAN+D3", "program": "our DFT code", "values": {"formation energy": -0.376}, "vCPU_hours": 0.19, "longest_run": "Our DFT code, r²SCAN+D3 single point (8 atoms, 432 k-points, spin-polarised, light settings): 33 s on 4 vCPUs (Intel Xeon)"}, {"method": "r²SCAN+D4", "program": "our DFT code", "values": {"formation energy": -0.366}, "vCPU_hours": 0.16, "longest_run": "Our DFT code, r²SCAN+D4 relaxation (4 atoms, 16×16×16 k-mesh, 4 steps): 28 s on 4 vCPUs (Intel Xeon)"}, {"method": "r²SCAN+rVV10", "program": "our DFT code", "values": {"formation energy": -0.369, "cohesive energy": 5.27}, "vCPU_hours": 0.13, "longest_run": "Our DFT code, r²SCAN+rVV10 single point (8 atoms, 432 k-points, spin-polarised, light settings): 13 s on 4 vCPUs (Intel Xeon Platinum 8488C)"}, {"method": "r²SCAN-L", "program": "VASP 6.6.1", "notes": ["In our tests this functional took one or more elements, which it isn't run on, to energies that seem too low by over 0.1 eV per atom. A compound could do the same."], "values": {"formation energy": -0.323}}], "hybrid functionals": [{"method": "B3LYP", "program": "our DFT code", "values": {"formation energy": -0.36}, "vCPU_hours": 1.5, "longest_run": "Our DFT code, B3LYP single point (4 atoms, 432 k-points, spin-polarised): 2.1 min on 16 vCPUs (Intel Xeon)"}, {"method": "HSE06", "program": "our DFT code", "values": {"formation energy": -0.39}, "vCPU_hours": 0.82, "longest_run": "Our DFT code, HSE06 single point (4 atoms, 432 k-points, spin-polarised): 45 s on 16 vCPUs (Intel Xeon)", "notes_on_the_results": {"notes": ["Its formation energy is from fcc Ni (space group Fm-3m, antiferromagnetic in the lowest state that our search found in HSE06, unlike the real metal), bcc Nb (space group Im-3m) and α-Ga (space group Cmce)."]}}, {"method": "HSE06+D3", "program": "our DFT code", "values": {"formation energy": -0.453}, "vCPU_hours": 0.77, "longest_run": "Our DFT code, HSE06+D3 relaxation (4 atoms, 432 k-points, 4 steps): 52 s on 16 vCPUs (AMD EPYC)"}, {"method": "HSEsol", "program": "our DFT code", "values": {"formation energy": -0.431}, "vCPU_hours": 0.92, "longest_run": "Our DFT code, HSEsol relaxation (4 atoms, 432 k-points, 4 steps): 58 s on 16 vCPUs (Intel Xeon)"}, {"method": "PBE0", "program": "our DFT code", "values": {"formation energy": -0.404}, "vCPU_hours": 1.6, "longest_run": "Our DFT code, PBE0 relaxation (4 atoms, 432 k-points, 3 steps): 1.8 min on 16 vCPUs (Intel Xeon)", "notes_on_the_results": {"notes": ["Its formation energy is from fcc Ni (space group Fm-3m, antiferromagnetic in the lowest state that our search found in PBE0, unlike the real metal), bcc Nb (space group Im-3m) and α-Ga (space group Cmce)."]}}, {"method": "r²SCAN0", "program": "our DFT code", "values": {"formation energy": -0.328}, "vCPU_hours": 1.2, "longest_run": "Our DFT code, r²SCAN0 single point (4 atoms, 432 k-points, spin-polarised): 71 s on 16 vCPUs (AMD EPYC)", "notes_on_the_results": {"notes": ["Its formation energy is from fcc Ni (space group Fm-3m, antiferromagnetic in the lowest state that our search found in r²SCAN0, unlike the real metal), bcc Nb (space group Im-3m) and α-Ga (space group Cmce)."]}}, {"method": "r²SCANh", "program": "our DFT code", "values": {"formation energy": -0.384}, "vCPU_hours": 1.0, "longest_run": "Our DFT code, r²SCANh single point (4 atoms, 432 k-points, spin-polarised): 74 s on 16 vCPUs (Intel Xeon)"}], "the RPA": [{"method": "RPA", "program": "VASP 6.6.1", "structure_from": "r²SCAN", "uncertainty_of_the_calculation": {"formation energy": 0.04, "cohesive energy": 0.31}, "notes": ["The RPA's orbitals, r²SCAN's and not PBEsol's, were chosen here partly because they matched measured energies and volumes slightly better, in tests that may have included this crystal."], "values": {"formation energy": -0.36, "cohesive energy": 4.91}}]}, "without_a_value": [{"methods": ["SCAN in VASP"], "why": "Our set-up doesn't run it."}, {"methods": ["AM05 in VASP"], "why": "It gave no result. The structure did not settle into a minimum."}, {"methods": ["PBE+U in our DFT code"], "why": "Our set-up doesn't run it: PBE+U's Hubbard U and elements' energies were fitted to oxides, and don't hold in an alloy."}, {"methods": ["AFQMC on cohesion, on r²SCAN in our DFT code"], "why": "Our set-up doesn't run it: This set-up of AFQMC has no energy for a free atom of Ni."}, {"methods": ["diffusion Monte Carlo on cohesion, on r²SCAN in our DFT code"], "why": "Our set-up doesn't run it: As it's set up here, diffusion Monte Carlo takes only an insulator without moments, and this crystal isn't one."}]}